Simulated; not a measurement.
{"formula": "MgPd2Ag6", "space_group": "C2/m", "property": "orbital make-up of the electronic states", "method": {"name": "r²SCAN, with Löwdin's projections of the states", "program": "our DFT code", "known_error": "In our tests on 61 crystals, our DFT code and VASP agreed within 0.05 eV on a centre and 1 point on a share nine times in ten, but another choice of orbitals often changes a share by 10 to 60% of itself, and typically moves a centre by 0.1 eV, or by 0.3 for an early metal's d and 0.7 for a metal's p."}, "notes": ["Our DFT code projects the states on free atoms' orbitals, made orthogonal by Löwdin's method, and our own script averages over energy, so counts and shares are approximate.", "A shell's centre is the mean energy of the middle 80% of its filled states, over all its element's atoms, and its marks are the means around their 10% and 90% points. Its count includes its share of the bonds, so a formally empty shell has one too.", "Energies are from the Fermi level, and states are counted down to −12 eV. A shell may have gaps between its marks, so its centre is a mean and needn't be a level. Weight in a distant band can pull a mark far out, and the centre too.", "Densities of states are of both spins, and are converged to about 5%, except beside narrow peaks and in dips. Those at the Fermi level are averaged over about 0.1 eV, so beside a steep edge they take in its tail."], "caution": "Some of these results are doubtful; see the notes after them.", "structure": {"cell": {"a": 12.412, "b": 3.981, "c": 6.4, "beta": 108.69}, "sites": [["Mg", "2a", 0, 0, 0], ["Pd", "4i", 0.4474, 0, 0.6768], ["Ag", "4i", 0.1089, 0, 0.661], ["Ag", "4i", 0.223, 0, 0.3356], ["Ag", "4i", 0.3341, 0, 0.9993]], "relaxed_in": "r²SCAN", "starting_structure": "a calculated one from the Alexandria database"}, "values": {"filled_shells": {"Pd 4d": {"electrons_per_atom": 9.6, "centre_eV": -2.38, "lower_mark_eV": -4.7, "upper_mark_eV": -1.4}, "Ag 4d": {"electrons_per_atom": 9.9, "centre_eV": -4.81, "lower_mark_eV": -6.1, "upper_mark_eV": -3.2}}, "states_at_the_fermi_level_per_eV_per_atom": 0.27, "mean_states_per_eV_per_atom_in_ranges_from_the_fermi_level": {"−1.5 to 0 eV": 0.34, "−0.3 to 0 eV": 0.28, "0 to 0.3 eV": 0.28, "0 to 1.5 eV": 0.27}, "shares_at_the_fermi_level_percent": {"Pd 4d": 17, "Ag 4d": 10, "the rest": 74}, "states_at_the_fermi_level_per_eV_per_atom_of_its_element": {"Pd 4d": 0.2, "Ag 4d": 0.038}}, "ground_state": {"method": "r²SCAN", "program": "our DFT code", "energy_above_hull_meV_per_atom": 35, "magnetic_order": "none"}, "notes_on_the_results": {"notes": ["Within 1.5 eV of the Fermi level the density of states, per eV and atom and averaged over about 0.1 eV, is highest (0.98) at the lower end of that range. Within 1.5 eV of the Fermi level it is lowest (0.25) at +1.05 eV.", "The rest of the states lies in shells that aren't named, such as most elements' outer s, or in no orbital, as between the atoms. At the Fermi level it is so large that the named shells are a poor description. Most metals' empty p shells aren't projected on, so their neighbours' counts and shares take in part of that weight."]}, "run_times": {"this_property": ["Our DFT code, r²SCAN single point with density of states (9 atoms, 600 k-points, 3,179-point k-mesh for the density of states): 56 s on 16 vCPUs (AMD EPYC)."]}}